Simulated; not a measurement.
{"formula": "YMn2Si3", "space_group": "Cmcm", "property": "electric field gradients and quadrupole couplings", "method": {"name": "r²SCAN", "program": "dft", "known_error": "In our tests on 74 crystals, none a known magnet or with a U, 83 quadrupole couplings lay typically 10% from the measured ones, but small ones can be far off, and in four salts with nearly degenerate d orbitals Fe's Mössbauer splittings were mostly 1.6 to 3 times too large."}, "notes": ["The gradients are for atoms at rest. Vzz is the tensor's principal value of largest size. A coupling is the size of eQVzz/h, for the isotope's tabulated quadrupole moment Q (Stone, IAEA, INDC(NDS)-0833, 2021). A site's number counts its element's sites in the structure's order.", "The remaining notes are on the crystal's structure and ground state.", "r²SCAN can give a metal moments that are too large, or that the real one lacks, and can choose the wrong order."], "caution": "Some of these results are doubtful; see the notes after them.", "structure": {"cell": {"a": 9.495, "b": 7.486, "c": 5.103}, "sites": [["Y", "4c", 0, 0.1728, 0.25], ["Mn", "8e", 0.2958, 0, 0], ["Si", "4c", 0, 0.5671, 0.25], ["Si", "8g", 0.1848, 0.7808, 0.25]], "relaxed_in": "r²SCAN", "starting_structure": "a calculated one from the Alexandria database"}, "values": {"sites": {"Y": {"Vzz_1e21_V_per_m2": -2.77, "asymmetry": 0.32}, "Mn": {"Vzz_1e21_V_per_m2": -4.39, "asymmetry": 0.03, "Vzz_axis": "towards a neighbouring Mn", "isotope": "55Mn", "quadrupole_coupling_size_MHz": 35.0, "highest_NQR_line_MHz": 10.5}, "Si1": {"Vzz_1e21_V_per_m2": -3.81, "asymmetry": 0.05}, "Si2": {"Vzz_1e21_V_per_m2": -4.65, "asymmetry": 0.39}}}, "ground_state": {"method": "r²SCAN", "program": "dft", "energy_above_hull_meV_per_atom": 72, "magnetic_order": "antiferromagnetic"}, "notes_on_the_results": {"notes": ["Among the atoms of Mn, Vzz lies along 2 different directions.", "By Löwdin's projections, Mn's d orbitals hold 6.07 electrons, and dxy + dx²−y² − (dxz + dyz)/2 − dz² is +0.03, with z along the axis of Vzz. These counts move charge from anions to cations, so they compare only between sites with like neighbours, and to about 0.03 electron. A positive imbalance makes Vzz more positive, but uneven p orbitals, which aren't counted, often outweigh it.", "At Y, Si1 and Si2, a coarser mesh of k-points may change the gradient by up to a quarter, or by 0.04 × 10²¹ V/m² where it is small.", "The gradients are those of the magnetic state, whose order, uneven filling of the orbitals or slight distortion can give a site a gradient or an asymmetry that the structure's symmetry forbids. Where it makes a site's atoms differ, the largest is given. Vzz runs from −4.65 to −3.88 at Si2. An NQR line leaves out the hyperfine field of that order, which would split it.", "The remaining notes are on the crystal's structure and ground state.", "In its magnetic order, a distortion shifts atoms by up to 0.03 Å, which is averaged out in the structure that is given."]}, "run_times": {"this_property": ["r²SCAN single point with electric field gradients, 2 runs (24 atoms, spin-polarised): 81 s (240 k-points) and 2.8 min (576 k-points) on 16 vCPUs (AMD EPYC).", "r²SCAN single point (24 atoms, 240 k-points, spin-polarised): 1.8 min on 16 vCPUs (AMD EPYC).", "Together these used 94 vCPU-minutes."]}}